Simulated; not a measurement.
{"formula": "AgSeF6", "space_group": "Fm-3m", "property": "orbital make-up of the electronic states", "method": {"name": "r²SCAN, with Löwdin's projections of the states", "program": "our DFT code", "known_error": "In our tests on 61 crystals, our DFT code and VASP agreed within 0.05 eV on a centre and 1 point on a share nine times in ten, but another choice of orbitals often changes a share by 10 to 60% of itself, and typically moves a centre by 0.1 eV, or by 0.3 for an early metal's d and 0.7 for a metal's p."}, "notes": ["Our DFT code projects the states on free atoms' orbitals, made orthogonal by Löwdin's method, and our own script averages over energy, so counts and shares are approximate.", "A shell's centre is the mean energy of the middle 80% of its filled states, over all its element's atoms, and its marks are the means around their 10% and 90% points. Its count includes its share of the bonds, so a formally empty shell has one too.", "What a shell has below the lowest energy that is counted, as in the 2s bands of N, O and F, is left out, so its count can be short.", "Energies are from the Fermi level, and states are counted down to −12 eV. A shell may have gaps between its marks, so its centre is a mean and needn't be a level. Weight in a distant band can pull a mark far out, and the centre too.", "Densities of states are of both spins, and are converged to about 5%, except beside narrow peaks and in dips. Those at the Fermi level are averaged over about 0.1 eV, so beside a steep edge they take in its tail.", "The rest of the states lies in shells that aren't named, such as most elements' outer s, or in no orbital, as between the atoms. Most metals' empty p shells aren't projected on, so their neighbours' counts and shares take in part of that weight.", "These states are calculated without spin–orbit coupling, which would split Se 4p."], "caution": "The crystal's structure or ground state is in some doubt; see the notes after the results.", "structure": {"cell": {"a": 8.286}, "sites": [["Ag", "4a", 0, 0, 0], ["Se", "4b", 0.5, 0.5, 0.5], ["F", "24e", 0.2749, 0, 0]], "relaxed_in": "r²SCAN", "starting_structure": "a calculated one, made by putting other elements into a structure from the Materials Project or the Crystallography Open Database and relaxing it with the learned potential PET-OMat"}, "values": {"filled_shells": {"Ag 4d": {"electrons_per_atom": 9.6, "centre_eV": -1.97, "lower_mark_eV": -4.1, "upper_mark_eV": -1.2}, "Se 4p": {"electrons_per_atom": 1.5, "centre_eV": -8.16, "lower_mark_eV": -8.3, "upper_mark_eV": -5.8}, "F 2p": {"electrons_per_atom": 5.4, "centre_eV": -4.63, "lower_mark_eV": -7.4, "upper_mark_eV": -3.1}}, "states_at_the_fermi_level_per_eV_per_atom": 0.16, "mean_states_per_eV_per_atom_in_ranges_from_the_fermi_level": {"−1.5 to 0 eV": 0.26, "−0.3 to 0 eV": 0.15, "0 to 0.3 eV": 0.17, "0 to 1.5 eV": 0.083}, "shares_at_the_fermi_level_percent": {"F 2p": 50, "Ag 4d": 25, "Se 4p": 1, "the rest": 24}, "states_at_the_fermi_level_per_eV_per_atom_of_its_element": {"Ag 4d": 0.31, "Se 4p": 0.017, "F 2p": 0.1}}, "ground_state": {"method": "r²SCAN", "program": "our DFT code", "energy_above_hull_meV_per_atom": 74, "magnetic_order": "none"}, "notes_on_the_results": {"notes": ["Within 1.5 eV of the Fermi level the density of states, per eV and atom and averaged over about 0.1 eV, is highest (0.68) at −1.30 eV. It stays above half of that from −1.43 to −0.98 eV. Within 1.5 eV of the Fermi level it is lowest (0.000) at the upper end of that range.", "The remaining notes are on the crystal's structure and ground state.", "In our runs, under 1% of the halogen-rich crystals that began from a measured structure were metals without moments. So the real crystal may distort, split its valences or take moments, and have a gap, though HSE06 seldom opened one in such a metal's own structure."]}, "run_times": {"this_property": ["Our DFT code, r²SCAN single point with density of states (8 atoms, 8×8×8 k-mesh, 14×14×14 k-mesh for the density of states): 17 s on 4 vCPUs (AMD EPYC)."]}}